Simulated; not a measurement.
{"formula": "MgSiP2", "space_group": "Pna2_1", "property": "point defect", "of": {"defect": "O on P's site", "site": ["P", "4a", 0.0524, 0.6072, 0.3593]}, "method": {"name": "r²SCAN supercell at one k-point, searched from several starting structures in PBEsol, corrected for its size, and set against HSE06's band edges", "program": "VASP 6.6.1, with our DFT code for the band edges and the permittivity, and pydefect 0.10.1 for the correction"}, "notes": ["O₂ is taken as no richer than at 1000 K and 1 bar, and all else is at 0 K.", "The remaining notes are on the crystal's structure and ground state.", "The gap in r²SCAN is typically 20 to 30% too narrow, by our tests."], "caution": "Some of these results are doubtful; see the notes after them.", "structure": {"cell": {"a": 6.574, "b": 8.04, "c": 6.349}, "sites": [["Mg", "4a", 0.0881, 0.1205, 0], ["Si", "4a", 0.0694, 0.626, 0.0038], ["P", "4a", 0.0524, 0.6072, 0.3593], ["P", "4a", 0.1029, 0.1458, 0.3997]], "relaxed_in": "r²SCAN", "starting_structure": "a calculated one from the Alexandria database"}, "values": {"host_band_gap_eV": 2.54, "stable_charges": [1, 0, -1], "transition_levels": [{"charges": "+1/0", "above_valence_band_eV": 1.14, "below_conduction_band_eV": 1.4}, {"charges": "0/-1", "above_valence_band_eV": 1.45, "below_conduction_band_eV": 1.09}], "formation_energy_with_fermi_level_at_valence_band_top_eV": {"+1": 0.91, "0": 2.06, "-1": 3.51}, "formation_energy_with_fermi_level_in_mid_gap_eV": 2.06, "growth_for_these_energies": {"favours_the_defect": "most", "chemical_potentials_from_elements_at_0_K_eV": {"O": -4.7, "P": -0.36}, "in_equilibrium_with": ["elemental Si", "solid Mg₂SiO₄ from the Materials Project"]}, "unpaired_electrons": {"+1": 0, "0": 1, "-1": 0}, "capture_of_a_carrier": {"charge_before": 1, "captures": "electron", "zero_phonon_line_eV": 1.4, "relaxation_energy_eV": 0.49, "mean_phonon_energy_meV": 25, "huang_rhys_factor": null, "classical_barrier_to_nonradiative_capture_eV": 0.43, "emission_peak_if_radiative_eV": 0.91, "emission_width_at_300_K_eV": 0.39}}, "ground_state": {"method": "r²SCAN", "program": "our DFT code", "energy_above_hull_meV_per_atom": 0, "magnetic_order": "none"}, "notes_on_the_results": {"notes": ["Charges from +1 to −1 were calculated, in a supercell of 64 atoms whose images lie 12.2 Å apart. There, at one mean-value k-point, away from Γ, VASP relaxed 13 defect structures with PBEsol, and then, with r²SCAN, the best at each charge that the defect held. A relaxation stops, often at its first step in the second functional, once it is predicted to gain under 4 meV more in the first or 8 meV in the second, and that gain is counted. One that runs out of steps may have up to 50 meV left. The size correction (after Kumagai and Oba) uses a static permittivity of 9.7 to 10.4 by axis. Of two sites it is on the one that is lowest at a charge of +1, by 0.16 eV in PBEsol. Its other charges were started only there, and on another site its levels may differ.", "Aligned by the mean electrostatic potential, HSE06's valence-band top lies 0.31 eV below r²SCAN's, and its conduction-band bottom 0.11 eV above r²SCAN's, whose gap is 2.13 eV with the supercell's settings. Unless it is said below, a deep level stays put while those edges move, so its depth changes by that edge's shift.", "At a charge of +1, it has 1 Si at 1.68 Å and 2 Mg at 2.04 to 2.08 Å, where P had 2 Si at 2.24 to 2.27 Å and 2 Mg at 2.53 Å (of which 1 Si is now 3.51 Å away), and lies 0.6 Å off the site. At a charge of 0, with one unpaired electron and 53% of the atoms' spin on one Si, it has 1 Si at 1.68 Å and 2 Mg at 2.05 Å, where P had 2 Si at 2.24 to 2.27 Å and 2 Mg at 2.53 Å (of which 1 Si is now 3.17 Å away), and lies 0.7 Å off the site. At a charge of −1, it has 1 Si at 1.66 Å and 2 Mg at 2.01 to 2.04 Å, where P had 2 Si at 2.24 to 2.27 Å and 2 Mg at 2.53 Å (of which 1 Si is now 3.13 Å away), and lies 0.9 Å off the site.", "At a charge of +1 the defect can capture an electron from the conduction-band bottom, which frees 1.40 eV. The atoms then move, by 8.2 amu^½ Å in mass-weighted distance, and give 0.49 eV to phonons, so the emission peaks at 0.91 eV. Of that relaxation, 0.05 eV is the correction for the cell's size, mostly for the ions' polarisation beyond it. The motion and its forces are only those within the cell. By the forces that set off that motion, the phonons' mean energy is 25 meV, and so the Huang–Rhys factor is 19. That makes the band 0.26 eV wide at half its height in the cold, and 0.39 eV at 300 K. The two states' parabolas cross 0.43 eV up, which is the classical barrier to capture without light. Any error in HSE06's gap passes into these energies. Stiff modes rule the phonons' mean energy, and far softer ones the atoms' motion, so that Huang–Rhys factor can't be trusted. In our tests in GaN, this method's emission peaks were 0.15 to 0.9 eV too low.", "Only the nearest neighbours are listed, so longer bonds may be left out. HSE06 often makes so wide a gap too narrow, by a few tenths of an eV or, in the widest, by over 2 eV, so levels may lie further from one edge or both than is given, and one just inside the true gap may be missed. The edges' error also passes into the formation energies of charged states, and of those with a shallow or localised carrier.", "Another form of this crystal is 2 meV per atom lower, so this one may be unstable to a distortion that this supercell can't hold."], "on_the_method": {"known_error": "Twenty donors' levels were 0.15 eV from measured ones on average, but the seven deeper than 0.1 eV were 0.4 off and the worst 1.4; formation energies were 0.5 eV off for Schottky and Frenkel pairs, nearly all in halides, and a like calculation of neutral oxygen vacancies was 0.8 eV off."}}, "run_times": {"this_property": ["Our DFT code, r²SCAN single point (16 atoms, 36 k-points): 12 s on 4 vCPUs (AMD EPYC).", "Our DFT code, HSE06 single point with band energies (16 atoms, 36 k-points, bands at 6 k-points): 2.0 min on 16 vCPUs (AMD EPYC).", "Our DFT code, r²SCAN single point with band energies (16 atoms, 64 k-points, bands at 4 k-points): 15 s on 4 vCPUs (AMD EPYC).", "Our DFT code, r²SCAN DFPT Γ-point phonons, permittivity and Born charges with their ground state (16 atoms, 48 k-points, 180-point k-mesh for the density and further k-points of its own for the field's response): 90 s on 16 vCPUs (AMD EPYC).", "pydefect, finite-size charge corrections, 12 runs: 2 s each on 4 vCPUs (Intel Xeon), summing to 24 s.", "Its runs, timed or not, include those on the perfect crystal, and any on an element, but not those behind its hull of competing phases."]}}